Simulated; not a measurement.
{"formula": "Ca2ZnBiAs", "space_group": "P2_1/m", "property": "refractive index and optical absorption", "method": {"name": "r²SCAN with spin–orbit coupling, by independent particles, with the shift that would give HSE06's gap without the coupling, and without excitons, local fields or phonons", "program": "dft", "known_error": "In our tests it missed 15 measured gaps of compounds of Tl, Pb or Bi by 0.4 eV on average, mostly too low, and eight refractive indices were 4% too high."}, "notes": ["Each transition is smeared by 0.1 eV, which limits how well an onset is placed.", "The remaining notes are on the crystal's structure and ground state.", "Without spin–orbit coupling, the gap in r²SCAN+rVV10 of a compound of Pb, Bi or Po can be far wider than the real one, as it is in PbTe and Bi₂Te₃.", "With spin–orbit coupling a gap in r²SCAN+rVV10 is usually too narrow, so it needn't be nearer the real one than the gap without."], "structure": {"cell": {"a": 7.471, "b": 4.366, "c": 8.913, "beta": 105.8}, "sites": [["Ca", "2e", 0.1857, 0.25, 0.3964], ["Ca", "2e", 0.2244, 0.25, 0.9764], ["Zn", "2e", 0.511, 0.25, 0.7321], ["Bi", "2e", 0.7073, 0.25, 0.302], ["As", "2e", 0.8354, 0.25, 0.8213]], "relaxed_in": "r²SCAN+rVV10", "starting_structure": "a calculated one from the Alexandria database"}, "values": {"refractive_index_at_long_wavelengths": 3.47, "electronic_permittivity": 12.0, "refractive_index_at_589_nm": 3.93, "refractive_index_at_589_nm_by_polarisation": {"along b": 3.74, "perpendicular to the ab plane": 3.63, "along a": 4.43}, "birefringence_at_long_wavelengths": 0.769, "birefringence_at_589_nm": 0.793, "abbe_number": null, "onset_of_direct_absorption_at_1_per_μm_eV": 0.76, "onset_above_band_gap_eV": 0.17, "onset_of_direct_absorption_at_10_per_μm_eV": 1.62, "direct_absorption_at_589_nm_per_μm": 32, "efficiency_of_an_ideal_solar_cell_0.5_μm_thick_by_direct_absorption_percent": 15.9}, "ground_state": {"method": "r²SCAN+rVV10", "program": "dft", "energy_above_hull_meV_per_atom": 63, "magnetic_order": "none"}, "notes_on_the_results": {"notes": ["Every transition is moved up by 0.09 eV, which without the coupling would make the least direct gap 0.73 eV, as in HSE06. The coupling narrows r²SCAN's least direct gap by 0.12 eV, to 0.53 eV, which the shift makes 0.61 eV. It narrows r²SCAN's band gap by 0.15 eV, and the same change turns the 0.73 eV in HSE06 into 0.59 eV.", "Some polarisation reaches 1 per μm at 0.61 eV, and at 1.47 eV all of them do, a spread of 0.85 eV. The first polarisation lies along b and the last along c, 90° apart. In between, the strongest absorption falls back to 1.5 per μm, at 0.93 eV.", "Up to 8 eV, the mean ε₂, smoothed by 0.1 eV, has a peak of 14 at 2.8 eV.", "Light of 589 nm lies above the direct gap, so the index there is the real part of a complex one, which we haven't tested and which can change fast with the wavelength. The mean index doesn't rise from 656 nm to 486, where it is 4.23 and 3.63, so it has no Abbe number.", "Sunlight (AM1.5G) offers 62.9 mA/cm² above the band gap of 0.59 eV, of which a film 500 nm thick on a mirror, with no reflection at its front, absorbs 54.6. With only the radiative loss of a perfect absorber with that gap, a film's efficiency would be 15.9%.", "Without the coupling, by the same functional and shift, absorption would reach 1 per μm at 0.83 eV, which is 0.10 eV above its band gap of 0.73 eV; the spread between polarisations would be 1.02 eV; at 589 nm the absorption would be 27 per μm and the index 4.37; a film's efficiency would be 20.9%."]}, "run_times": {"this_property": ["r²SCAN single point, 2 runs (10 atoms): 10 s (36 k-points) and 25 s (140 k-points) on 4 vCPUs (AMD EPYC).", "r²SCAN single point with band energies (10 atoms, 80 k-points, bands at 119 k-points): 14 s on 16 vCPUs (AMD EPYC).", "r²SCAN single point with band energies, 3 runs (10 atoms, 80 k-points, bands at 15 k-points): 19 to 21 s each on 4 vCPUs (AMD EPYC), summing to 60 s.", "HSE06 single point with band energies (10 atoms, 48 k-points, bands at 5 k-points): 26 s on 16 vCPUs (AMD EPYC).", "r²SCAN+SOC single point with band energies (10 atoms, 48 k-points, with a search for the band edges over many further k-points): 19 s on 16 vCPUs (AMD EPYC).", "r²SCAN+SOC ground state and band symmetries (10 atoms, 96 k-points): 86 s on 16 vCPUs (AMD EPYC).", "r²SCAN+SOC single point with independent-particle optics (10 atoms, 150 k-points, 1,200-point k-mesh for the optics, 266 bands): 11 min on 16 vCPUs (AMD EPYC).", "r²SCAN single point with independent-particle optics (10 atoms, 150 k-points, 1,200-point k-mesh for the optics, 133 bands): 60 s on 16 vCPUs (AMD EPYC).", "r²SCAN single point with independent-particle optics (10 atoms, 120 k-points, 60-point k-mesh for the optics, 133 bands, k·p interpolation between the k-points): 78 s on 4 vCPUs (AMD EPYC).", "Together these used 4.0 vCPU-hours."]}}